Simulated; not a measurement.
{"material": "Ia-3 AgSbF₆(100) on P6₃mc AlN(10-10)", "family": "junctions of semiconductors and insulators", "design": {"substrate": "AlN", "film": "AgSbF6", "fit": 1}, "method": "One abrupt interface between two stoichiometric slabs in vacuum, at 0 K, with the film strained to the substrate. Indices are on the axes of each space group's standard setting. Each crystal was relaxed beforehand in r²SCAN+rVV10 in VASP. The learned potential PET-MAD ranked its faces and endings, and with D3 chose the arrangement, and but for magnetic metals and some other magnets set the film's thinning and inner displacements and each slab's far face, which DFT holds as they are. r²SCAN+rVV10 in our DFT code (PAW, 480 eV, dipole correction) relaxed up to 6 Å on each side of the interface, and the same atoms of each slab alone, for up to three pairs of endings. The values are those of the pair with the highest work of separation less the cost of its two cuts, which is the potential's less what the bare slabs gain in DFT. Band edges are those of the unstrained bulk crystals in HSE06, plus any spin–orbit shift from r²SCAN in VASP, lined up by the atoms' potentials in each slab's middle, and followed to the interface along any field there.", "check_against_measurements": {"summary": "The valence offsets were compared with published measurements on 103 pairs, whatever face was measured, and the conduction offsets on 40, many of them derived from measured gaps. They were 0.91 and 0.93 eV off (root mean square). Half of the valence offsets were within 0.38 eV, but 19 missed by over 1 eV, and the worst by 3.9 eV. Sorted afterwards, those with a face that is said to be made neutral by a partly filled plane, or with a warning of a field, did no better than predicting no change, and those with a gap of over 6 eV were about 1.2 eV off. The work and the dipole are unchecked. About a fifth of the library was added after this comparison: most of its magnets, ordered alloys and semimetals, every crystal of over 24 atoms, and those with Pr, Nd or a noble gas.", "properties": {"valence offset": {"bar": "missed, with a mean error in a change of 0.92 eV, against a bar of 0.35 and 1.76 for predicting no change", "least_change_taken_as_resolved": "0.95 eV"}, "conduction offset": {"bar": "missed, with a mean error in a change of 0.70 eV, against a bar of 0.35 and 1.42 for predicting no change", "least_change_taken_as_resolved": "0.95 eV"}}}, "warnings": ["Only those faces of AgSbF₆ that have small cells were tried, so it may have one of lower energy.", "Nothing tests how far the two crystals would react in time, or whether this interface could be grown. Other faces, endings or oxygen contents can give very different values."], "caution": "Some of these results are doubtful; see the notes after them.", "substrate": {"formula": "AlN", "space_group": "P6_3mc", "lattice_lengths_A": [3.102, 3.102, 4.972], "face": "(10-10)", "cells_in_the_ending": 1, "outer_planes_before_relaxing": "AlN, AlN at 0.9 Å, AlN at 2.7 Å", "on_the_relaxed_bare_face": "each element's outermost atom lies at a depth of 0.0 Å for N and 0.2 Å for Al", "hse06_gap_eV": 5.64, "r2scan_rvv10_gap_without_spin_orbit_coupling_eV": 4.88, "spin_orbit_coupling_included": false, "bare_ionisation_energy_eV": 6.85, "bare_electron_affinity_eV": 1.21}, "film": {"formula": "AgSbF6", "space_group": "Ia-3", "lattice_lengths_A": [9.587, 9.587, 9.587], "face": "(100)", "cells_in_the_ending": 1, "outer_planes_before_relaxing": "Ag₂, F₄ at 1.0 Å, F₄ at 1.3 Å, F₄ at 1.8 Å (the cut goes through a plane of Ag₄, and leaves it partly filled, with Ag₂)", "on_the_relaxed_bare_face": "each element's outermost atom lies at a depth of 0.0 Å for F, 0.1 Å for Ag and 1.4 Å for Sb", "note": "The lattice lengths are the unstrained crystal's, and the bare levels the strained film's.", "hse06_gap_eV": 3.34, "r2scan_rvv10_gap_without_spin_orbit_coupling_eV": 2.0, "spin_orbit_coupling_included": true, "bare_ionisation_energy_eV": 8.52, "bare_electron_affinity_eV": 5.18}, "fit": "1 cell of AgSbF₆(100) on 6 of AlN(10-10), with [010] along [1-210], in 92.5 Å² and 296 atoms; the film is strained by +3.7% and −2.9% in the plane and −0.2% along its normal", "values": {"valence_offset_eV": -2.25, "conduction_offset_eV": -4.55, "work_of_separation_J_per_m2": 1.11, "shortest_distance_across_A": 1.92, "interface_dipole_eV": -0.58, "alignment": "staggered (type II), with the lower conduction edge in AgSbF₆ and the higher valence edge in AlN"}, "standard_errors": {}, "definitions": {"valence_offset_eV": "The film's valence edge less the substrate's.", "conduction_offset_eV": "The film's conduction edge less the substrate's.", "work_of_separation_J_per_m2": "The energy to part the interface into two relaxed slabs, with the film still strained.", "shortest_distance_across_A": "The shortest distance between an atom of the substrate and one of the film.", "interface_dipole_eV": "How far joining raises the film's levels against the substrate's, from where a common vacuum level puts them."}, "search": ["the learned potential PET-MAD, with D3's dispersion, relaxed 32 placings, and has a work of separation of 1.40 J/m² for this one", "AlN ends, before relaxing and in one cell of its face, in AlN, AlN at 0.9 Å, AlN at 2.7 Å", "AgSbF₆ ends, before relaxing and in one cell of its face, in Ag₂, F₄ at 1.0 Å, F₄ at 1.3 Å, F₄ at 1.8 Å (the cut goes through a plane of Ag₄, and leaves it partly filled, with Ag₂)"], "other_endings": [], "bonding": "shortest distance across 1.92 Å (F–Al, the film's atom first); contacts within 1.17 times their covalent radii and 0.7 Å of both atoms' shortest: F–Al 6.5 per nm² at 1.92–2.02 Å, Ag–N 2.2 per nm² at 2.12–2.27 Å, Ag–Al 1.1 per nm² at 2.62 Å", "structure": {"cell_A": [[9.305, 0.0, 0.0], [0.0, 9.944, 0.0], [0.0, 0.0, 50.4]], "symbols": "Al N Al N Al N Al N Al N Al N Al N Al N Al N Al N Al N Al N Al N Al N Al N Al N Al N Al N Al N Al N Al N Al N Al N Al N Al N Al N Al N Al N Al N Al N Al N Al N Al N Al N Al N Al N Al N Al N Al N Al N Al N Al N Al N Al N Al N Al N Al N Al N Al N Al N Al N Al N Al N Al N Al N Al N Al N Al N Al N Al N Al N Al N Al N Al N Al N Al N Al N Al N Al N Al N Al N Al N Al N Al N Al N Al N Al N Al N Al N Al N Al N Al N Al N Al N Ag Ag F F F F F F F F F F F F Sb Sb Sb Sb F F F F F F F F F F F F Ag Ag Ag Ag F F F F F F F F F F F F Sb Sb Sb Sb F F F F F F F F F F F F Ag Ag Ag Ag F F F F F F F F F F F F Sb Sb Sb Sb F F F F F F F F F F F F Ag Ag Ag Ag F F F F F F F F F F F F Sb Sb Sb Sb F F F F F F F F F F F F Ag Ag", "substrate_atoms": 168, "positions_from_the_learned_potential_A": [[3.1, 4.84, 7.21], [3.1, 3.09, 7.01], [1.55, 2.5, 7.78], [1.55, 0.6, 7.84], [1.55, 4.95, 9.69], [1.55, 3.06, 9.65], [9.3, 2.49, 10.54], [9.3, 0.59, 10.54], [3.1, 4.96, 12.33], [3.1, 3.07, 12.33], [1.55, 2.48, 13.23], [1.55, 0.58, 13.23], [1.55, 4.96, 15.02], [1.55, 3.07, 15.02], [0.0, 2.48, 15.92], [0.0, 0.58, 15.92], [3.1, 4.96, 17.71], [3.1, 3.07, 17.71], [1.55, 2.48, 18.6], [1.55, 0.58, 18.6], [1.55, 4.97, 20.4], [1.55, 3.07, 20.39], [0.01, 2.49, 21.29], [9.3, 0.6, 21.24], [3.09, 4.99, 23.09], [3.09, 3.1, 23.06], [1.57, 2.46, 23.89], [1.53, 0.66, 23.86], [3.1, 9.81, 7.21], [3.1, 8.06, 7.01], [1.55, 7.48, 7.78], [1.55, 5.58, 7.84], [1.55, 9.92, 9.69], [1.55, 8.04, 9.65], [9.3, 7.46, 10.54], [9.3, 5.56, 10.54], [3.1, 9.94, 12.33], [3.1, 8.04, 12.33], [1.55, 7.45, 13.23], [1.55, 5.55, 13.23], [1.55, 9.94, 15.02], [1.55, 8.04, 15.02], [0.0, 7.45, 15.92], [0.0, 5.55, 15.92], [3.1, 9.94, 17.71], [3.1, 8.04, 17.71], [1.55, 7.45, 18.6], [1.55, 5.55, 18.6], [1.56, 0.0, 20.4], [1.55, 8.05, 20.4], [9.3, 7.43, 21.29], [0.0, 5.55, 21.24], [3.09, 0.03, 23.13], [3.13, 8.08, 23.1], [1.57, 7.4, 23.85], [1.56, 5.62, 23.82], [6.2, 4.84, 7.21], [6.2, 3.09, 7.01], [4.65, 2.5, 7.78], [4.65, 0.6, 7.84], [4.65, 4.95, 9.69], [4.65, 3.06, 9.65], [3.1, 2.49, 10.54], [3.1, 0.59, 10.54], [6.2, 4.96, 12.33], [6.2, 3.07, 12.33], [4.65, 2.48, 13.23], [4.65, 0.58, 13.23], [4.65, 4.96, 15.02], [4.65, 3.07, 15.02], [3.1, 2.48, 15.92], [3.1, 0.58, 15.92], [6.2, 4.96, 17.71], [6.2, 3.07, 17.71], [4.65, 2.48, 18.6], [4.65, 0.58, 18.6], [4.65, 4.97, 20.4], [4.65, 3.07, 20.39], [3.1, 2.47, 21.27], [3.11, 0.58, 21.28], [6.21, 4.98, 23.08], [6.21, 3.08, 23.07], [4.64, 2.5, 23.86], [4.66, 0.67, 23.86], [6.2, 9.81, 7.21], [6.2, 8.06, 7.01], [4.65, 7.48, 7.78], [4.65, 5.58, 7.84], [4.65, 9.92, 9.69], [4.65, 8.04, 9.65], [3.1, 7.46, 10.54], [3.1, 5.56, 10.54], [6.2, 9.94, 12.33], [6.2, 8.04, 12.33], [4.65, 7.45, 13.23], [4.65, 5.55, 13.23], [4.65, 9.94, 15.02], [4.65, 8.04, 15.02], [3.1, 7.45, 15.92], [3.1, 5.55, 15.92], [6.2, 9.94, 17.71], [6.2, 8.04, 17.71], [4.65, 7.45, 18.6], [4.65, 5.55, 18.6], [4.65, 9.94, 20.41], [4.66, 8.04, 20.39], [3.11, 7.45, 21.29], [3.1, 5.56, 21.23], [6.21, 0.02, 23.1], [6.19, 8.07, 23.1], [4.65, 7.31, 23.84], [4.65, 5.54, 23.79], [9.3, 4.84, 7.21], [9.3, 3.09, 7.01], [7.75, 2.5, 7.78], [7.75, 0.6, 7.84], [7.75, 4.95, 9.69], [7.75, 3.06, 9.65], [6.2, 2.49, 10.54], [6.2, 0.59, 10.54], [9.3, 4.96, 12.33], [9.3, 3.07, 12.33], [7.75, 2.48, 13.23], [7.75, 0.58, 13.23], [7.75, 4.96, 15.02], [7.75, 3.07, 15.02], [6.2, 2.48, 15.92], [6.2, 0.58, 15.92], [9.3, 4.96, 17.71], [9.3, 3.07, 17.71], [7.75, 2.48, 18.6], [7.75, 0.58, 18.6], [7.76, 4.97, 20.4], [7.76, 3.07, 20.39], [6.2, 2.48, 21.27], [6.21, 0.59, 21.27], [0.01, 5.01, 23.11], [0.01, 3.11, 23.12], [7.75, 2.48, 23.89], [7.76, 0.65, 23.89], [9.3, 9.81, 7.21], [9.3, 8.06, 7.01], [7.75, 7.48, 7.78], [7.75, 5.58, 7.84], [7.75, 9.92, 9.69], [7.75, 8.04, 9.65], [6.2, 7.46, 10.54], [6.2, 5.56, 10.54], [9.3, 9.94, 12.33], [9.3, 8.04, 12.33], [7.75, 7.45, 13.23], [7.75, 5.55, 13.23], [7.75, 9.94, 15.02], [7.75, 8.04, 15.02], [6.2, 7.45, 15.92], [6.2, 5.55, 15.92], [9.3, 9.94, 17.71], [9.3, 8.04, 17.71], [7.75, 7.45, 18.6], [7.75, 5.55, 18.6], [7.75, 9.94, 20.39], [7.76, 8.04, 20.4], [6.2, 7.44, 21.28], [6.2, 5.56, 21.23], [0.01, 0.05, 23.05], [9.29, 8.09, 23.11], [7.73, 7.35, 23.85], [7.75, 5.59, 23.8], [4.22, 4.82, 43.24], [0.25, 4.85, 43.25], [2.08, 3.4, 43.37], [7.32, 8.59, 43.32], [2.39, 6.28, 43.39], [6.44, 1.12, 43.33], [3.88, 1.6, 42.89], [8.52, 2.77, 43.09], [5.27, 6.92, 43.12], [0.57, 8.07, 42.91], [1.25, 0.9, 42.56], [3.21, 8.79, 42.59], [6.09, 3.69, 42.71], [7.7, 6.01, 42.74], [2.42, 2.18, 41.89], [2.04, 7.51, 41.91], [7.07, 2.22, 41.97], [6.7, 7.46, 41.98], [3.51, 3.62, 41.19], [0.97, 6.06, 41.2], [8.13, 0.84, 41.19], [5.64, 8.81, 41.18], [1.0, 3.03, 40.93], [5.64, 1.8, 40.78], [8.13, 7.87, 40.78], [3.47, 6.65, 40.97], [2.82, 1.14, 40.35], [6.12, 6.19, 40.66], [1.65, 8.54, 40.37], [7.67, 3.46, 40.64], [9.04, 9.6, 39.33], [4.74, 0.07, 39.33], [4.41, 5.02, 39.37], [0.03, 4.68, 39.38], [6.34, 8.44, 38.48], [2.8, 3.45, 38.49], [7.44, 1.23, 38.48], [1.69, 6.22, 38.5], [8.31, 6.7, 38.13], [3.68, 7.94, 38.12], [0.8, 1.73, 38.12], [5.47, 2.98, 38.13], [5.81, 5.88, 37.62], [7.98, 3.8, 37.63], [1.17, 8.78, 37.64], [3.31, 0.89, 37.63], [6.89, 7.33, 37.04], [6.89, 2.35, 37.04], [2.24, 7.32, 37.04], [2.24, 2.35, 37.04], [7.98, 8.78, 36.45], [5.81, 0.89, 36.46], [3.31, 5.86, 36.45], [1.17, 3.8, 36.43], [5.47, 7.96, 35.95], [0.8, 6.7, 35.97], [3.67, 2.96, 35.96], [8.31, 1.72, 35.95], [7.44, 6.21, 35.6], [1.69, 1.25, 35.58], [6.33, 3.47, 35.6], [2.79, 8.42, 35.59], [4.56, 4.83, 34.64], [9.22, 4.84, 34.65], [9.21, 9.82, 34.63], [4.55, 9.82, 34.65], [1.69, 3.47, 33.7], [7.45, 8.42, 33.7], [2.78, 6.2, 33.69], [6.34, 1.25, 33.71], [3.66, 1.73, 33.34], [8.33, 2.96, 33.33], [5.45, 6.7, 33.33], [0.81, 7.95, 33.34], [1.15, 0.9, 32.84], [3.32, 8.77, 32.84], [5.83, 3.81, 32.85], [7.96, 5.86, 32.85], [2.24, 2.36, 32.25], [2.23, 7.32, 32.25], [6.89, 2.35, 32.26], [6.89, 7.32, 32.25], [3.33, 3.8, 31.67], [1.15, 5.87, 31.67], [7.96, 0.89, 31.66], [5.82, 8.77, 31.65], [0.82, 2.99, 31.16], [5.45, 1.73, 31.18], [8.33, 7.94, 31.17], [3.66, 6.69, 31.17], [2.79, 1.24, 30.81], [6.34, 6.22, 30.8], [1.68, 8.44, 30.81], [7.45, 3.45, 30.8], [0.27, 0.11, 30.13], [4.32, 9.51, 29.95], [4.87, 4.46, 30.06], [8.81, 5.24, 30.16], [5.8, 8.79, 27.79], [3.72, 4.08, 27.92], [8.39, 1.79, 29.15], [1.24, 6.42, 29.01], [7.54, 6.85, 28.38], [2.93, 8.38, 28.07], [1.8, 2.44, 28.53], [6.36, 3.43, 28.25], [4.84, 6.44, 28.46], [8.87, 4.21, 27.89], [0.38, 8.77, 27.75], [4.4, 1.53, 28.24], [6.1, 7.0, 27.18], [7.91, 2.63, 27.53], [1.54, 7.28, 27.36], [3.1, 2.46, 27.18], [7.3, 7.78, 25.77], [6.93, 1.06, 27.13], [2.76, 6.02, 26.75], [1.97, 3.16, 25.71], [4.74, 7.51, 25.78], [0.1, 6.44, 26.51], [4.48, 2.83, 25.73], [0.13, 1.84, 26.74], [6.28, 5.3, 26.45], [2.65, 0.75, 26.54], [7.53, 3.15, 25.65], [1.79, 8.15, 25.57], [8.93, 9.77, 25.63], [5.16, 0.09, 25.84]], "relaxed_positions_A": [[3.1, 4.84, 7.21], [3.1, 3.09, 7.01], [1.55, 2.5, 7.78], [1.55, 0.6, 7.84], [1.55, 4.95, 9.69], [1.55, 3.06, 9.65], [9.3, 2.49, 10.54], [9.3, 0.59, 10.54], [3.1, 4.96, 12.33], [3.1, 3.07, 12.33], [1.55, 2.48, 13.23], [1.55, 0.58, 13.23], [1.55, 4.96, 15.02], [1.55, 3.07, 15.02], [0.0, 2.48, 15.92], [0.0, 0.58, 15.92], [3.1, 4.96, 17.71], [3.1, 3.07, 17.71], [1.55, 2.48, 18.6], [1.55, 0.58, 18.6], [1.55, 4.97, 20.4], [1.55, 3.07, 20.4], [0.0, 2.49, 21.29], [9.3, 0.6, 21.25], [3.08, 4.98, 23.11], [3.09, 3.08, 23.08], [1.56, 2.44, 23.88], [1.51, 0.64, 23.91], [3.1, 9.81, 7.21], [3.1, 8.06, 7.01], [1.55, 7.48, 7.78], [1.55, 5.58, 7.84], [1.55, 9.92, 9.69], [1.55, 8.04, 9.65], [9.3, 7.46, 10.54], [9.3, 5.56, 10.54], [3.1, 9.94, 12.33], [3.1, 8.04, 12.33], [1.55, 7.45, 13.23], [1.55, 5.55, 13.23], [1.55, 9.94, 15.02], [1.55, 8.04, 15.02], [0.0, 7.45, 15.92], [0.0, 5.55, 15.92], [3.1, 9.94, 17.71], [3.1, 8.04, 17.71], [1.55, 7.45, 18.6], [1.55, 5.55, 18.6], [1.56, -0.0, 20.4], [1.55, 8.04, 20.41], [9.3, 7.43, 21.29], [-0.0, 5.55, 21.27], [3.07, 0.02, 23.14], [3.12, 8.07, 23.11], [1.56, 7.39, 23.85], [1.55, 5.61, 23.86], [6.2, 4.84, 7.21], [6.2, 3.09, 7.01], [4.65, 2.5, 7.78], [4.65, 0.6, 7.84], [4.65, 4.95, 9.69], [4.65, 3.06, 9.65], [3.1, 2.49, 10.54], [3.1, 0.59, 10.54], [6.2, 4.96, 12.33], [6.2, 3.07, 12.33], [4.65, 2.48, 13.23], [4.65, 0.58, 13.23], [4.65, 4.96, 15.02], [4.65, 3.07, 15.02], [3.1, 2.48, 15.92], [3.1, 0.58, 15.92], [6.2, 4.96, 17.71], [6.2, 3.07, 17.71], [4.65, 2.48, 18.6], [4.65, 0.58, 18.6], [4.65, 4.97, 20.4], [4.65, 3.06, 20.4], [3.1, 2.47, 21.28], [3.1, 0.58, 21.3], [6.21, 4.97, 23.11], [6.2, 3.07, 23.09], [4.64, 2.47, 23.86], [4.65, 0.65, 23.9], [6.2, 9.81, 7.21], [6.2, 8.06, 7.01], [4.65, 7.48, 7.78], [4.65, 5.58, 7.84], [4.65, 9.92, 9.69], [4.65, 8.04, 9.65], [3.1, 7.46, 10.54], [3.1, 5.56, 10.54], [6.2, 9.94, 12.33], [6.2, 8.04, 12.33], [4.65, 7.45, 13.23], [4.65, 5.55, 13.23], [4.65, 9.94, 15.02], [4.65, 8.04, 15.02], [3.1, 7.45, 15.92], [3.1, 5.55, 15.92], [6.2, 9.94, 17.71], [6.2, 8.04, 17.71], [4.65, 7.45, 18.6], [4.65, 5.55, 18.6], [4.65, 9.94, 20.4], [4.65, 8.04, 20.4], [3.1, 7.44, 21.28], [3.1, 5.56, 21.26], [6.21, 0.01, 23.1], [6.19, 8.06, 23.11], [4.65, 7.32, 23.84], [4.65, 5.54, 23.83], [9.3, 4.84, 7.21], [9.3, 3.09, 7.01], [7.75, 2.5, 7.78], [7.75, 0.6, 7.84], [7.75, 4.95, 9.69], [7.75, 3.06, 9.65], [6.2, 2.49, 10.54], [6.2, 0.59, 10.54], [9.3, 4.96, 12.33], [9.3, 3.07, 12.33], [7.75, 2.48, 13.23], [7.75, 0.58, 13.23], [7.75, 4.96, 15.02], [7.75, 3.07, 15.02], [6.2, 2.48, 15.92], [6.2, 0.58, 15.92], [9.3, 4.96, 17.71], [9.3, 3.07, 17.71], [7.75, 2.48, 18.6], [7.75, 0.58, 18.6], [7.75, 4.97, 20.4], [7.75, 3.07, 20.4], [6.2, 2.47, 21.28], [6.21, 0.58, 21.28], [0.0, 5.0, 23.13], [-0.0, 3.09, 23.13], [7.74, 2.45, 23.88], [7.76, 0.62, 23.92], [9.3, 9.81, 7.21], [9.3, 8.06, 7.01], [7.75, 7.48, 7.78], [7.75, 5.58, 7.84], [7.75, 9.92, 9.69], [7.75, 8.04, 9.65], [6.2, 7.46, 10.54], [6.2, 5.56, 10.54], [9.3, 9.94, 12.33], [9.3, 8.04, 12.33], [7.75, 7.45, 13.23], [7.75, 5.55, 13.23], [7.75, 9.94, 15.02], [7.75, 8.04, 15.02], [6.2, 7.45, 15.92], [6.2, 5.55, 15.92], [9.3, 9.94, 17.71], [9.3, 8.04, 17.71], [7.75, 7.45, 18.6], [7.75, 5.55, 18.6], [7.75, 9.94, 20.39], [7.75, 8.04, 20.4], [6.2, 7.44, 21.28], [6.2, 5.55, 21.26], [0.0, 0.04, 23.04], [9.29, 8.08, 23.12], [7.73, 7.37, 23.86], [7.75, 5.59, 23.85], [4.23, 4.86, 43.27], [0.26, 4.89, 43.28], [2.09, 3.44, 43.4], [7.32, 8.63, 43.34], [2.4, 6.32, 43.41], [6.45, 1.16, 43.36], [3.89, 1.64, 42.92], [8.53, 2.81, 43.12], [5.27, 6.96, 43.15], [0.58, 8.11, 42.94], [1.25, 0.94, 42.59], [3.22, 8.83, 42.62], [6.1, 3.73, 42.74], [7.71, 6.05, 42.77], [2.43, 2.22, 41.92], [2.05, 7.55, 41.94], [7.08, 2.26, 42.0], [6.71, 7.5, 42.01], [3.52, 3.66, 41.22], [0.98, 6.1, 41.23], [8.13, 0.89, 41.22], [5.65, 8.86, 41.21], [1.01, 3.08, 40.96], [5.65, 1.84, 40.81], [8.14, 7.91, 40.81], [3.48, 6.7, 40.99], [2.83, 1.18, 40.38], [6.12, 6.23, 40.69], [1.66, 8.58, 40.4], [7.67, 3.5, 40.67], [9.04, 9.64, 39.36], [4.75, 0.11, 39.36], [4.42, 5.06, 39.4], [0.04, 4.72, 39.41], [6.35, 8.48, 38.51], [2.8, 3.49, 38.52], [7.44, 1.27, 38.51], [1.7, 6.26, 38.52], [8.32, 6.74, 38.16], [3.69, 7.98, 38.15], [0.81, 1.77, 38.15], [5.47, 3.02, 38.16], [5.81, 5.92, 37.65], [7.98, 3.84, 37.65], [1.18, 8.82, 37.66], [3.32, 0.93, 37.66], [6.9, 7.37, 37.07], [6.9, 2.39, 37.06], [2.25, 7.36, 37.07], [2.25, 2.39, 37.07], [7.99, 8.82, 36.48], [5.82, 0.93, 36.48], [3.32, 5.9, 36.48], [1.18, 3.84, 36.46], [5.48, 8.0, 35.98], [0.81, 6.75, 35.99], [3.68, 3.0, 35.98], [8.32, 1.76, 35.98], [7.45, 6.25, 35.63], [1.7, 1.29, 35.61], [6.34, 3.51, 35.62], [2.8, 8.46, 35.62], [4.56, 4.87, 34.67], [9.22, 4.88, 34.68], [9.22, 9.86, 34.66], [4.56, 9.86, 34.68], [1.69, 3.51, 33.73], [7.46, 8.46, 33.73], [2.79, 6.24, 33.72], [6.35, 1.29, 33.74], [3.66, 1.77, 33.37], [8.34, 3.01, 33.36], [5.46, 6.74, 33.36], [0.82, 7.99, 33.37], [1.16, 0.94, 32.86], [3.33, 8.81, 32.87], [5.84, 3.85, 32.88], [7.97, 5.9, 32.87], [2.24, 2.4, 32.28], [2.24, 7.36, 32.28], [6.9, 2.39, 32.28], [6.9, 7.36, 32.28], [3.34, 3.84, 31.69], [1.16, 5.91, 31.7], [7.97, 0.93, 31.69], [5.83, 8.81, 31.68], [0.82, 3.03, 31.19], [5.46, 1.77, 31.21], [8.34, 7.98, 31.2], [3.67, 6.73, 31.2], [2.8, 1.28, 30.84], [6.35, 6.26, 30.83], [1.69, 8.48, 30.84], [7.45, 3.49, 30.83], [0.39, 0.23, 30.05], [4.36, 9.52, 29.87], [4.85, 4.5, 30.03], [8.78, 5.33, 30.12], [5.82, 8.77, 27.86], [3.7, 4.04, 27.93], [8.36, 1.85, 29.2], [1.34, 6.39, 29.03], [7.55, 6.82, 28.41], [2.97, 8.35, 28.09], [1.82, 2.42, 28.57], [6.32, 3.43, 28.28], [4.88, 6.41, 28.46], [8.82, 4.23, 27.91], [0.42, 8.73, 27.85], [4.38, 1.5, 28.26], [6.13, 6.99, 27.17], [7.87, 2.65, 27.55], [1.58, 7.26, 27.37], [3.09, 2.43, 27.18], [7.35, 7.79, 25.79], [6.93, 1.04, 27.23], [2.79, 6.0, 26.75], [1.95, 3.15, 25.73], [4.76, 7.51, 25.8], [0.12, 6.41, 26.58], [4.48, 2.82, 25.76], [0.12, 1.87, 26.82], [6.31, 5.29, 26.44], [2.59, 0.72, 26.58], [7.51, 3.11, 25.67], [1.78, 8.13, 25.6], [9.04, 9.81, 25.64], [5.19, 0.11, 25.87]], "largest_force_eV_per_A": 0.042}, "notes_on_the_results": {"warnings": ["The slab of AgSbF₆ carries a field, by which its levels are put 0.25 eV lower at the interface than in its middle. The values are less sure for that.", "AgSbF₆'s bare levels, and so the dipole, are those of its partly filled plane, and may be far from a real surface's. So may the line-up, where the crystals hardly bond.", "The joined cell has rearranged, moving an atom of F in AgSbF₆ by 1.6 Å, and another search could end elsewhere.", "AgSbF₆ relaxed to a volume 6% under that of the measured structure from which it started."]}, "run_times": ["structure search with the learned potential PET-MAD and D3 (296 atoms): 1,359 s on 16 vCPUs (AMD EPYC).", "r²SCAN+rVV10 potentials and edges of a bulk crystal in our DFT code, 2 runs (4 to 32 atoms): 4 to 9 s each on 16 vCPUs (AMD EPYC).", "HSE06 band edges of a bulk crystal in our DFT code (4 atoms): 8 s on 16 vCPUs (Intel Xeon).", "HSE06 band edges of a bulk crystal in our DFT code (32 atoms): 10 s on 60 vCPUs (AMD EPYC).", "r²SCAN+rVV10 relaxation of a slab in our DFT code, 3 runs (128 to 296 atoms): 83 to 1,037 s each on 16 vCPUs (Intel Xeon).", "r²SCAN+rVV10 single point of a slab in our DFT code, 3 runs (128 to 296 atoms): 36 to 393 s each on 16 vCPUs (Intel Xeon)."]}